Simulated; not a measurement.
{"formula": "Fe2TeO6", "space_group": "P4_2/mnm", "property": "Bader charges", "method": {"name": "r²SCAN+U (U = 2.5 eV on Fe), with Bader's analysis of the density", "program": "our DFT code", "known_error": "In our tests on over 100 crystals, our DFT code's and VASP's mean charges of an element differed by 0.01 e in the median, and by about 0.3 e at most, in perchlorates, where our DFT code's match a calculation with all the electrons."}, "notes": ["A Bader charge is not an oxidation state: in a salt it's usually smaller, and in an alloy it also counts how the atoms share the space.", "Our own script averages the atoms' charges, and gives any maximum of the density on a bond between two like atoms of a non-metal or metalloid to those atoms.", "The values leave out spin–orbit coupling.", "The remaining notes are on the crystal's structure and ground state.", "In our tests on oxides, the gap in r²SCAN with a U missed measured ones by 0.5 eV on average, and was about as often too wide as too narrow.", "r²SCAN+U can choose the wrong magnetic order, or give one to a crystal that really has none."], "structure": {"cell": {"a": 4.618, "c": 9.125}, "sites": [["Fe", "4e", 0, 0, 0.3348], ["Te", "2a", 0, 0, 0], ["O", "4f", 0.2961, 0.2961, 0], ["O", "8j", 0.3077, 0.3077, 0.3396]], "relaxed_in": "r²SCAN+U (U = 2.5 eV on Fe)", "starting_structure": "a measured one from the Crystallography Open Database"}, "values": {"mean_charges_e": {"Fe": 2.0, "Te": 3.46, "O": -1.24}, "mean_basin_volumes_Å3": {"Fe": 7.6, "Te": 8.5, "O": 12.3}}, "ground_state": {"method": "r²SCAN+U", "program": "our DFT code", "energy_above_hull_meV_per_atom": 0, "magnetic_order": "antiferromagnetic"}, "run_times": {"this_property": ["Our DFT code, r²SCAN+U single point with Bader charges (18 atoms, 192 k-points, spin-polarised): 50 s on 4 vCPUs (AMD EPYC)."]}}